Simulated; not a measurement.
{"formula": "TiCrRhGa", "space_group": "F-43m", "property": "magnetic moments under pressure", "method": {"name": "r²SCAN, from cells of slightly less and more volume with the shape and atoms relaxed, at 0 K", "program": "dft", "known_error": "In our tests of r²SCAN on three strongly magnetic metals, the net moment's fall with pressure was within 12% of the measured one in two of them, but three times too small in YFe₂, and in 29 crystals whose d ln m/d ln V was 1 or more, another meta-GGA found no magnetic order in half, and typically differed by a factor of two in the rest."}, "notes": ["The remaining notes are on the crystal's structure and ground state.", "r²SCAN puts the magnetic metals Cr, Fe and Co too low in energy beside many of their compounds, so one that has been made can seem unstable, most of all where that element is among its competing phases.", "r²SCAN can give a metal moments that are too large, or that the real one lacks, and can choose the wrong order."], "caution": "Some of these results are doubtful; see the notes after them.", "structure": {"cell": {"a": 6.141}, "sites": [["Ti", "4a", 0, 0, 0], ["Cr", "4c", 0.25, 0.25, 0.25], ["Rh", "4d", 0.75, 0.75, 0.75], ["Ga", "4b", 0.5, 0.5, 0.5]], "relaxed_in": "r²SCAN", "starting_structure": "a calculated one from the Open Quantum Materials Database"}, "values": {"log_moment_slope_with_log_volume": null, "hydrostatic_bulk_modulus_GPa": 138}, "ground_state": {"method": "r²SCAN", "program": "dft", "energy_above_hull_meV_per_atom": 85, "magnetic_order": "ferromagnetic"}, "notes_on_the_results": {"notes": ["With 2% less and more volume (steps of 0.02 in ln V), and the shape and atoms relaxed, in the same magnetic order, the pressure changes by +2.65 and −2.88 GPa, which is a bulk modulus of 138 GPa.", "The integral of the spin density's size, which is 1.14 μB per atom, changes by −2.87% when squeezed and by +1.70% when stretched. Those make no single slope, as where the spin state changes. The squeezed side alone gives a d ln m/d ln V of 1.44 and the stretched side 0.85, and neither counts as a result.", "In this method a strain lowers the structure's energy, so it is mechanically unstable, and these results are for it with its symmetry kept."]}, "run_times": {"this_property": ["r²SCAN relaxation in a fixed cell, 3 runs (4 atoms, 15×15×15 k-mesh, spin-polarised, 1 step): 12 to 24 s each on 16 vCPUs (Intel Xeon), summing to 58 s."]}}